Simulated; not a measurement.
{"formula": "CuF", "space_group": "F-43m", "property": "relaxed structure and ground state", "method": {"name": "PBEsol", "program": "dft", "in_general": "The crystal is relaxed with density functional theory in a plane-wave PAW code, using PBEsol, a GGA functional, with spin. DFT starts from a learned potential's guess (PET-MAD or PET-OMat) where that lies near the starting structure, and from the starting structure too where the guess goes far. A few collinear magnetic orders are tried wherever a moment survives, and the relaxation keeps the starting symmetry unless such an order lowers it. All this is at 0 K, for perfectly ordered crystals, without zero-point energy, spin–orbit coupling, a Hubbard U or long-range dispersion forces.", "caveats": ["This zinc-blende CuF rests on an early report, and its existence is doubted."]}, "structure": {"cell": {"a": 4.76}, "sites": [["Cu", "4a", 0, 0, 0], ["F", "4c", 0.25, 0.25, 0.25]], "relaxed_in": "PBEsol", "starting_structure": "a calculated one from the Materials Project", "before_relaxation": {"space_group": "F-43m", "cell": {"a": 4.847}, "sites": [["Cu", "4a", 0, 0, 0], ["F", "4c", 0.25, 0.25, 0.25]]}}, "values": {"volume_Å3_per_atom": 13.48, "density_g_per_cm3": 5.08, "formation_energy_eV_per_atom": -0.695, "band_gap_eV": 0.0, "magnetic_order": "none"}, "notes_on_the_results": {"notes": ["Relaxed CuF: space group F-43m, 2 atoms in the primitive cell, 13.48 Å³ per atom, 5.08 g/cm³", "Neighbours: Cu has 4 F at 2.06 Å [CuF₄ tetrahedron]. F has 4 Cu at 2.06 Å. The shortest Cu–Cu distance is 3.37 Å.", "Formation energy: −0.695 eV per atom, from fcc Cu (space group Fm-3m) and F₂ molecules.", "Magnetism: no moments. Weak ones appear on a coarse mesh of k-points, but not on the finest.", "Band gap (PBEsol): none, so it is a metal. The density of states at the Fermi level, averaged over about 0.1 eV, is 0.80 per eV per atom."]}, "run_times": {"this_calculation": ["The learned potential PET-MAD, first guess at the structure, which DFT may not use (2 atoms): 13 s on 4 vCPUs (Intel Xeon).", "PBEsol single point, 8 runs: from 1 s (2 atoms, 9×9×9 k-mesh, light settings) to 4 s (4 atoms, 432 k-points, spin-polarised, light settings) on 4 vCPUs, summing to 19 s.", "PBEsol relaxation, 2 runs (2 atoms, spin-polarised): 14 s (20×20×20 k-mesh, 2 steps) and 15 s (15×15×15 k-mesh, 4 steps) on 4 vCPUs (AMD EPYC).", "PBEsol single point with band energies (2 atoms, 12×12×12 k-mesh, bands at 256 k-points): 3 s on 4 vCPUs (AMD EPYC).", "Together these used 4.3 vCPU-minutes."]}}